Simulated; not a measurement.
{"series": "AlI* → Al* + I* on CoAl(110)", "what_changes": "the layer that covers the face", "about": "These values are gathered from the members' own records, and the series may have further members that aren't given here. A pair of members is compared in the methods that have both. The methods disagree on it if two put it in opposite orders, each by more than any stated margin, and it's otherwise too close to tell if one is within that margin. Signs are counted likewise. A percentage is null where the mean size is within the margin. Agreement between methods doesn't show that they're right.", "quantities": [{"quantity": "the top above the free molecule, in eV", "methods_and_checks": ["Plane-wave PAW DFT. rev-vdW-DF2 made the structures and vibrations, from starts that learned potentials proposed, and r²SCAN+rVV10, optB88-vdW and RPBE are single points on those structures. optB88-vdW is close kin to rev-vdW-DF2, so their agreement shows little. RPBE has no dispersion, so it binds large fragments too weakly, to the slab and to each other. A star marks what is adsorbed. Energies are electronic, with no zero-point energy unless they say so. PET-MAD ran with D3 dispersion. A covered cell keeps its whole layer, and no barrier to getting through that is counted. Against 15 barriers of small molecules on Ru, Rh, Ir and NiAl, derived from measurements (three are those of functionals that match molecular beams, one of them RPBE), the mean absolute error was 0.41 eV (46% of the mean size) in rev-vdW-DF2, 0.50 (55%) in r²SCAN+rVV10, 0.35 (39%) in optB88-vdW and 0.16 (18%) in RPBE. On average rev-vdW-DF2 put the 7 from the gas 0.56 eV (77%) too low, the 5 splittings on the surface 0.29 eV (31%) too low and the 3 recombinations 0.28 eV (22%) too high. In rev-vdW-DF2, 29 differences between them of over 0.2 eV (0.87 on average) were 58% off, and 86% had the right sign. So rev-vdW-DF2 missed our pass mark (0.2 eV and 25%, with differences under 50% off and 85% right in sign). RPBE met it. Trends between faces are barely tested. No measured case had a halogen, a precursor or a large ligand, or was on Mo or a silicide. That check is of clean faces. Among spectators only two values were checked, water's binding among O on Ru and CO's barrier to burning among O on Rh (with 0.44 of a layer, against the measured 0.5), and the mean absolute error was 0.18 eV (20% of the mean size) in rev-vdW-DF2, 0.33 (37%) in r²SCAN+rVV10, 0.18 (21%) in optB88-vdW and 0.27 (30%) in RPBE. These are too few for a pass."], "members": [{"member": "none", "note": "The Al–I distance is already 3.28 Å in the minimum before this saddle, which is past what counts as a bond. ", "rev-vdW-DF2": -2.69, "r²SCAN+rVV10": -3.11, "optB88-vdW": -2.57, "RPBE": -1.87}, {"member": "P*, 5 in the cell, or 5.5 a nm²", "note": "Its own record lists doubts.", "rev-vdW-DF2": -1.8, "r²SCAN+rVV10": -2.26, "optB88-vdW": -1.66, "RPBE": -1.08}, {"member": "O*, 6 in the cell, or 6.6 a nm²", "note": "Its own record lists doubts.", "rev-vdW-DF2": -2.98, "r²SCAN+rVV10": -3.43, "optB88-vdW": -2.86, "RPBE": -2.24}], "agreement": {"margin": 0.05, "all methods but RPBE": {"on_each_member's_sign": {"agree": 3, "disagree": 0}, "on_each_pair's_order": {"agree": 3, "disagree": 0}}, "all methods": {"on_each_member's_sign": {"agree": 3, "disagree": 0}, "on_each_pair's_order": {"agree": 3, "disagree": 0}}, "r²SCAN+rVV10 against rev-vdW-DF2": {"on_each_member's_sign": {"agree": 3, "disagree": 0}, "on_each_pair's_order": {"agree": 3, "disagree": 0}, "mean_difference": -0.443, "mean_absolute_difference_as_percent_of_the_mean_size": 17.8, "mean_absolute_difference_in_changes_between_members_as_percent_of_their_mean_size": 3.4}, "optB88-vdW against rev-vdW-DF2": {"on_each_member's_sign": {"agree": 3, "disagree": 0}, "on_each_pair's_order": {"agree": 3, "disagree": 0}, "mean_difference": 0.127, "mean_absolute_difference_as_percent_of_the_mean_size": 5.1, "mean_absolute_difference_in_changes_between_members_as_percent_of_their_mean_size": 1.7}, "RPBE against rev-vdW-DF2": {"on_each_member's_sign": {"agree": 3, "disagree": 0}, "on_each_pair's_order": {"agree": 3, "disagree": 0}, "mean_difference": 0.76, "mean_absolute_difference_as_percent_of_the_mean_size": 30.5, "mean_absolute_difference_in_changes_between_members_as_percent_of_their_mean_size": 8.5}}}]}